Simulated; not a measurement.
{"formula": "K3AsO3Se", "space_group": "P2_1/m", "property": "refractive index and optical absorption", "method": {"name": "r²SCAN by independent particles, moved to HSE06's gap, without excitons, local fields, phonons or spin–orbit coupling", "program": "dft", "known_error": "In our tests on 54 crystals with direct gaps over 1.2 eV, it missed the refractive index measured below the gap by 3% on average, while Abbe numbers were about a quarter too high, and absorption near the edge was often only half the measured."}, "notes": ["Local fields, which are strong in a molecule or a molecular ion, would lower the index most along its bonds, and can halve the birefringence.", "The remaining notes are on the crystal's structure and ground state.", "The gap in r²SCAN is typically 20 to 30% too narrow, by our tests."], "values": {"refractive_index_at_long_wavelengths": 1.74, "electronic_permittivity": 3.04, "refractive_index_at_589_nm": 1.78, "refractive_index_at_589_nm_by_polarisation": {"at 47° from c": 1.72, "along b": 1.73, "at 33° from a": 1.89}, "birefringence_at_long_wavelengths": 0.145, "birefringence_at_589_nm": 0.171, "abbe_number": 26, "onset_of_direct_absorption_at_1_per_μm_eV": 4.23, "onset_above_band_gap_eV": 0.21, "onset_of_direct_absorption_at_10_per_μm_eV": 5.02, "direct_absorption_at_589_nm_per_μm": 0, "efficiency_of_an_ideal_solar_cell_0.5_μm_thick_by_direct_absorption_percent": 0.0}, "structure": {"cell": {"a": 6.854, "b": 5.938, "c": 8.955, "beta": 104.73}, "sites": [["K", "2e", 0.1766, 0.25, 0.0317], ["K", "2e", 0.2778, 0.25, 0.4822], ["K", "2e", 0.7476, 0.25, 0.2399], ["As", "2e", 0.8057, 0.25, 0.7103], ["O", "2e", 0.6941, 0.25, 0.519], ["O", "4f", 0.052, 0.5168, 0.2381], ["Se", "2e", 0.5566, 0.25, 0.8479]], "relaxed_in": "r²SCAN", "starting_structure": "a guess, made by putting other elements into another crystal's structure, and relaxing or resizing it with learned potentials"}, "ground_state": {"method": "r²SCAN", "program": "dft", "energy_above_hull_meV_per_atom": 0, "magnetic_order": "none"}, "notes_on_the_results": {"notes": ["Every transition is moved up by 0.67 eV, which makes the least direct gap 4.06 eV, as in HSE06. The band gap in HSE06 is 4.02 eV, and without phonons nothing is absorbed between the two.", "The transition across r²SCAN's least direct gap, at Γ, is weak: its Kane energy 2|p|²/m is 0.68 eV, as a mean over polarisations. The first transition at that point whose mean Kane energy is 1 eV or more lies 0.86 eV higher.", "Some polarisation reaches 1 per μm at 4.08 eV, and at 4.67 eV all of them do, a spread of 0.59 eV. The first polarisation lies along b and the last at 14° from a, 90° apart.", "Up to 11 eV, the mean ε₂, smoothed by 0.1 eV, has peaks of 4.1 at 6.1 eV, 3.1 at 7.6 eV and 4.7 at 9.2 eV.", "The onsets share the error of HSE06's gap. In our tests on crystals other than halides to which it gave 4 to 6 eV, HSE06 missed 14 measured band gaps by 0.4 eV on average, nearly always too narrow, and 28 edges of absorption by as much, either way."]}, "run_times": {"this_property": ["HSE06 single point with band energies (16 atoms, 18 k-points, bands at 6 k-points): 31 s on 16 vCPUs (Intel Xeon).", "r²SCAN single point with independent-particle optics (16 atoms, 48 k-points, 143 bands, k·p interpolation between the k-points): 1.7 min on 4 vCPUs (Intel Xeon).", "r²SCAN single point with independent-particle optics (16 atoms, 48 k-points, 1 k-point for the optics, 31 empty bands): 43 s on 4 vCPUs (Intel Xeon).", "Together these used 18 vCPU-minutes."]}}